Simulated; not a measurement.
{"formula": "Sr2ZnPtO6", "space_group": "R-3", "property": "electric field gradients and quadrupole couplings", "method": {"name": "r²SCAN", "program": "dft", "known_error": "In our tests on 74 crystals, none a known magnet or with a U, 83 quadrupole couplings lay typically 10% from the measured ones, but small ones can be far off, and in four salts with nearly degenerate d orbitals Fe's Mössbauer splittings were mostly 1.6 to 3 times too large."}, "notes": ["The gradients are for atoms at rest. Vzz is the tensor's principal value of largest size. A coupling is the size of eQVzz/h, for the isotope's tabulated quadrupole moment Q (Stone, IAEA, INDC(NDS)-0833, 2021).", "Spin–orbit coupling is left out, which can move the gradients at and beside Pt. In our tests it moved some heavy elements' by next to nothing, and Bi's in Bi₂Se₃ by over half.", "The gradients are those of the magnetic state, whose order, uneven filling of the orbitals or slight distortion can give a site a gradient or an asymmetry that the structure's symmetry forbids. Where it makes a site's atoms differ, the largest is given. An NQR line leaves out the hyperfine field of that order, which would split it.", "The remaining notes are on the crystal's structure and ground state.", "Without a U, r²SCAN can turn an insulating oxide or halide with moments into a metal.", "The magnetic orders were compared without spin–orbit coupling, which is strong on Pt, and can change which is lowest.", "r²SCAN can give a metal moments that are too large, or that the real one lacks, and can choose the wrong order."], "caution": "Some of these results are doubtful; see the notes after them.", "values": {"sites": {"Sr": {"Vzz_1e21_V_per_m2": 2.52, "asymmetry": 0.0, "isotope": "87Sr", "quadrupole_coupling_size_MHz": 18.6, "highest_NQR_line_MHz": 3.09}, "Zn": {"Vzz_1e21_V_per_m2": 0.49, "asymmetry": 0.0, "Vzz_axis": "along c", "isotope": "67Zn", "quadrupole_coupling_size_MHz": 1.44, "highest_NQR_line_MHz": 0.432}, "Pt": {"Vzz_1e21_V_per_m2": null}, "O": {"Vzz_1e21_V_per_m2": 12.0, "asymmetry": 0.04, "isotope": "17O", "quadrupole_coupling_size_MHz": 7.43, "highest_NQR_line_MHz": 2.23}}}, "structure": {"cell": {"a": 5.643, "c": 13.498}, "sites": [["Sr", "6c", 0, 0, 0.2498], ["Zn", "3a", 0, 0, 0], ["Pt", "3b", 0, 0, 0.5], ["O", "18f", 0.0101, 0.4522, 0.2488]], "relaxed_in": "r²SCAN", "starting_structure": "a calculated one from the Open Quantum Materials Database"}, "ground_state": {"method": "r²SCAN", "program": "dft", "energy_above_hull_meV_per_atom": 34, "magnetic_order": "ferromagnetic"}, "notes_on_the_results": {"notes": ["In 10²¹ V/m², Vzz comes out as −3.26 (asymmetry 0.00) at Pt. That isn't given as a value, since it's what is left of large parts that cancel, on which our codes have disagreed.", "At Sr and O, a coarser mesh of k-points may change the gradient by up to a quarter, or by 0.04 × 10²¹ V/m² where it is small.", "The remaining notes are on the crystal's structure and ground state.", "By the formula's charges, its Pt has four 5d electrons, and in an octahedron spin–orbit coupling usually leaves such an ion with no moment (J = 0). So the real crystal may well have no moments on Pt, and no order of them. In our tests K₂OsBr₆ and Ba₂YIrO₆ kept their moments even with the coupling, though both are really non-magnetic (Warzanowski et al., doi:10.1103/PhysRevB.108.125120, 2023; and Hammerath et al., arXiv:1707.06027, 2017)."]}, "run_times": {"this_property": ["r²SCAN single point with electric field gradients, 2 runs (10 atoms, spin-polarised): 43 s (12×12×12 k-mesh) and 94 s (15×15×15 k-mesh) on 16 vCPUs (AMD EPYC)."]}}